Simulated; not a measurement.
{"formula": "Y2Ga3Si2", "space_group": "C2/m", "property": "orbital make-up of the electronic states", "method": {"name": "r²SCAN, with Löwdin's projections of the states", "program": "our DFT code", "known_error": "In our tests on 61 crystals, our DFT code and VASP agreed within 0.05 eV on a centre and 1 point on a share nine times in ten, but another choice of orbitals often changes a share by 10 to 60% of itself, and typically moves a centre by 0.1 eV, or by 0.3 for an early metal's d and 0.7 for a metal's p."}, "notes": ["Our DFT code projects the states on free atoms' orbitals, made orthogonal by Löwdin's method, and our own script averages over energy, so counts and shares are approximate.", "A shell's centre is the mean energy of the middle 80% of its filled states, over all its element's atoms, and its marks are the means around their 10% and 90% points. Its count includes its share of the bonds, so a formally empty shell has one too.", "Energies are from the Fermi level, and states are counted down to −17 eV. A shell may have gaps between its marks, so its centre is a mean and needn't be a level. Weight in a distant band can pull a mark far out, and the centre too.", "Densities of states are of both spins, and are converged to about 5%, except beside narrow peaks and in dips. Those at the Fermi level are averaged over about 0.1 eV, so beside a steep edge they take in its tail.", "The rest of the states lies in shells that aren't named, such as most elements' outer s, or in no orbital, as between the atoms. Most metals' empty p shells aren't projected on, so their neighbours' counts and shares take in part of that weight.", "The d shell of Y is wide enough to take in part of the neighbours' states, so its weight in the filled states and at the Fermi level can be too high."], "values": {"filled_shells": {"Y 4d": {"electrons_per_atom": 2.3, "centre_eV": -2.59, "lower_mark_eV": -7.6, "upper_mark_eV": -0.5}, "Ga 4s": {"electrons_per_atom": 1.1, "centre_eV": -6.16, "lower_mark_eV": -10.0, "upper_mark_eV": -1.6}, "Ga 4p": {"electrons_per_atom": 2.0, "centre_eV": -3.63, "lower_mark_eV": -8.9, "upper_mark_eV": -0.9}, "Si 3p": {"electrons_per_atom": 2.8, "centre_eV": -3.62, "lower_mark_eV": -7.7, "upper_mark_eV": -1.1}}, "states_at_the_fermi_level_per_eV_per_atom": 0.25, "mean_states_per_eV_per_atom_in_ranges_from_the_fermi_level": {"−1.5 to 0 eV": 0.41, "−0.3 to 0 eV": 0.27, "0 to 0.3 eV": 0.25, "0 to 1.5 eV": 0.36}, "shares_at_the_fermi_level_percent": {"Y 4d": 43, "Ga 4p": 26, "Si 3p": 16, "Ga 4s": 8, "the rest": 6}, "states_at_the_fermi_level_per_eV_per_atom_of_its_element": {"Y 4d": 0.38, "Ga 4s": 0.049, "Ga 4p": 0.15, "Si 3p": 0.14}}, "structure": {"cell": {"a": 10.278, "b": 4.037, "c": 6.605, "beta": 101.73}, "sites": [["Y", "4i", 0.3811, 0, 0.6861], ["Ga", "2a", 0, 0, 0], ["Ga", "4i", 0.304, 0, 0.1412], ["Si", "4i", 0.0929, 0, 0.6346]], "relaxed_in": "r²SCAN", "starting_structure": "a calculated one from the Alexandria database"}, "ground_state": {"method": "r²SCAN", "program": "our DFT code", "energy_above_hull_meV_per_atom": 82, "magnetic_order": "none"}, "notes_on_the_results": {"notes": ["Within 1.5 eV of the Fermi level the density of states, per eV and atom and averaged over about 0.1 eV, is highest (0.62) at −1.35 eV. Within 1.5 eV of the Fermi level it is lowest (0.22) at +0.35 eV."]}, "run_times": {"this_property": ["Our DFT code, r²SCAN single point with density of states (7 atoms, 600 k-points, 3,240-point k-mesh for the density of states): 29 s on 16 vCPUs (AMD EPYC)."]}}